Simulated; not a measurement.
{"formula": "MgB2C2", "space_group": "Cmce", "property": "point defect", "of": {"defect": "C on B's site", "site": ["B", "8e", 0.25, 0.0941, 0.25]}, "method": {"name": "HSE06 supercell at one k-point, with the atoms held where r²SCAN left them after a search in PBEsol, and corrected for its size", "program": "VASP 6.6.1, with our DFT code for the band gap and the permittivities, our DFT code for the step to the valence-band top, and pydefect 0.10.1 for the correction", "known_error": "This sort of defect wasn't checked systematically, but donors' levels deeper than 0.1 eV were 0.3 eV from measured ones on average, and anion vacancies' 0.5 eV. Any check of this hybrid's levels against measurement, here or in the notes, used r²SCAN's step from the supercell's highest filled level to the valence-band top. None was repeated with the hybrid's own step, which is used here. That step is calculated in our DFT code, and is taken to be the same in VASP."}, "notes": ["Only the nearest neighbours are listed, so longer bonds may be left out.", "The remaining notes are on the crystal's structure and ground state.", "The gap in r²SCAN is typically 20 to 30% too narrow, by our tests."], "caution": "Some of these results are doubtful; see the notes after them.", "structure": {"cell": {"a": 10.881, "b": 9.429, "c": 7.413}, "sites": [["Mg", "8d", 0.1523, 0, 0], ["Mg", "8f", 0, 0.221, 0.4893], ["B", "8e", 0.25, 0.0941, 0.25], ["B", "8f", 0, 0.0883, 0.2242], ["B", "16g", 0.1278, 0.1592, 0.7448], ["C", "8e", 0.25, 0.4267, 0.25], ["C", "8f", 0, 0.0795, 0.7696], ["C", "16g", 0.1245, 0.1746, 0.2238]], "relaxed_in": "r²SCAN", "starting_structure": "a calculated one from the Materials Project"}, "values": {"host_band_gap_eV": 1.89, "stable_charges": [1, 0], "further_charges_may_be_stable": true, "transition_levels": [{"charges": "+1/0", "above_valence_band_eV": null, "below_conduction_band_eV": null}]}, "ground_state": {"method": "r²SCAN", "program": "our DFT code", "energy_above_hull_meV_per_atom": 0, "magnetic_order": "none"}, "notes_on_the_results": {"notes": ["Charges from +1 to −1 were calculated, in a supercell of 120 atoms whose images lie 10.3 Å apart. There, at one mean-value k-point, away from Γ, VASP relaxed eight defect structures with PBEsol, and then, with r²SCAN, the best at each charge that the defect held. A relaxation stops, often at its first step in the second functional, once it is predicted to gain under 4 meV more in the first or 8 meV in the second, and that gain is counted. One that runs out of steps may have up to 50 meV left. The size correction (after Kumagai and Oba) uses a static permittivity of 9.4 to 14.5 by axis. Of three sites it is on the one that is lowest at a charge of +1, by 0.09 and 0.26 eV in PBEsol. Its other charges were started only there, and on another site its levels may differ.", "VASP then ran HSE06 on three of the defect's structures and on the perfect cell, with the atoms held. Those are the states that were stable in r²SCAN or might become so, and the hybrid hasn't tested any other charge. The valence-band top is the perfect cell's highest level, moved by HSE06's own step from its k-point to the true top, and the gap of 1.9 eV is HSE06's by our DFT code. The step from the perfect cell's highest filled level to the valence-band top is 0.09 eV, by two HSE06 runs in our DFT code on r²SCAN's structures: the perfect supercell at its one k-point, and the crystal's own cell on a k-mesh. Having only one k-point shifts that level, usually downwards through the exact exchange, and counting the step from it cancels that error.", "A carrier is widely spread in the hybrid. In so small a cell its exchange with itself and the size correction then make its level too deep, so that isn't settled.", "As the Fermi level rises through the gap, the defect's charge goes from +1 to 0. (+1/0) isn't settled, and came out 1.46 eV above the valence-band top and 0.43 eV below the conduction-band bottom. No negative state was found to be stable in the gap (though the crossing (0/−1) lies only 0.05 eV inside the conduction band).", "Counting from the valence-band top, the study from r²SCAN's energies, in the same gap, has (+1/0) at 1.58 eV.", "At a charge of +1, it has 3 C at 1.49 Å, where B had 3 C at 1.58 Å. At a charge of 0, with one unpaired electron, it has 3 C at 1.50 Å, where B had 3 C at 1.58 Å.", "At a charge of 0 a carrier has a wide orbital, which in so small a cell gains up to 0.11 eV too much by exchange with itself, so it may be bound that much less.", "At a charge of −1 the extra electrons spread widely from each of the search's usual starting structures that settled in PBEsol, whose conduction band lies too low. So two distorted starting structures were relaxed again at a k-point where that band lies 0.22 eV higher. None gave a settled structure with those electrons localised in the gap. A DX centre isn't ruled out."]}, "run_times": {"this_property": ["Our DFT code, r²SCAN single point (40 atoms, 32 k-points): 12 s on 4 vCPUs (AMD EPYC).", "Our DFT code, HSE06 single point with band energies (40 atoms, 48 k-points, bands at 3 k-points): 4.1 min on 16 vCPUs (AMD EPYC).", "Our DFT code, r²SCAN single point with band energies (40 atoms, 48 k-points, bands at 4 k-points): 7 s on 16 vCPUs (AMD EPYC).", "Our DFT code, r²SCAN DFPT Γ-point phonons, permittivity and Born charges with their ground state (40 atoms, 72 k-points, further k-points of its own for the field's response): 3.1 min on 16 vCPUs (AMD EPYC).", "pydefect, finite-size charge corrections, 10 runs: 2 to 3 s each on 4 vCPUs, summing to 25 s.", "Our DFT code, HSE06 single point of the perfect supercell for the step to the valence-band top (120 atoms, 1 k-point): 35 s on 16 vCPUs (Intel Xeon).", "Our DFT code, HSE06 single point with band edges for the step to the valence-band top (40 atoms, 64 k-points): 70 s on 16 vCPUs (Intel Xeon).", "Its runs, timed or not, include those on the perfect crystal, and the semilocal search for the defect's structures."]}}